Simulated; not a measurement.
{"formula": "Ca4Bi6O13", "space_group": "Amm2", "property": "Seebeck coefficient against doping and temperature", "of": {"carriers": "holes"}, "method": {"name": "Boltzmann equation at a constant relaxation time, on r²SCAN's bands with spin–orbit coupling", "program": "The DFT code and BoltzTraP2 26.3.1", "known_error": "In our only tests with gaps over 1 eV in r²SCAN, on three oxides and TiCoSb, whose gaps reach 2.2 eV, it fell short of all 14 measured coefficients, typically by a third."}, "notes": ["BoltzTraP2 interpolated the bands from 647 k-points that symmetry leaves distinct, and misses further points near the edges by about 1 meV.", "Each mass is that of one parabolic band with as many holes and the same conductivity or Seebeck coefficient.", "The values without an axis are for grains of all orientations side by side.", "While one sign of carrier conducts, the coefficient depends on how the relaxation time changes with energy, and not on its length. The second set of values has scattering in proportion to the density of states, which in doped crystals missed measurements by more, nearly always falling short, and sometimes had the wrong sign.", "The highest power factor is sought among the dopings of 10¹⁷ to 10²¹ per cm³ that give the coefficient the carriers' own sign, and leave the Fermi level within 0.5 eV of the gap.", "Doping only moves the Fermi level in the static crystal's bands, which is crude at 10²¹ per cm³. Phonon drag and polarons are left out, and whether the crystal can be so doped or so heated isn't calculated.", "The remaining notes are on the crystal's structure and ground state.", "With spin–orbit coupling a gap in r²SCAN is usually too narrow, so it needn't be nearer the real one than the gap without."], "values": {"net_doping_per_cm3": [1e+18, 1e+19, 1e+20, 1e+21], "seebeck_coefficient_microvolt_per_K": {"300 K": [562, 366, 190, 80], "600 K": [695, 497, 304, 133], "900 K": [759, 561, 364, 178]}, "seebeck_coefficient_with_scattering_by_density_of_states_microvolt_per_K": {"300 K": [485, 289, 108, -38], "600 K": [603, 405, 210, 35], "900 K": [673, 474, 277, 93]}, "seebeck_coefficient_by_axis_microvolt_per_K": {"a": {"300 K": [557, 361, 182, 67], "600 K": [709, 511, 320, 169], "900 K": [813, 615, 420, 247]}, "b": {"300 K": [564, 369, 193, 80], "600 K": [693, 495, 301, 125], "900 K": [746, 548, 351, 160]}, "c": {"300 K": [559, 363, 186, 84], "600 K": [692, 494, 301, 130], "900 K": [749, 551, 354, 164]}}, "conductivity_over_relaxation_time_1e18_per_ohm_m_s": {"300 K": [0.018, 0.18, 1.6, 8.9], "600 K": [0.0088, 0.088, 0.84, 5.9], "900 K": [0.0055, 0.055, 0.54, 4.4]}, "conductivity_over_relaxation_time_by_axis_1e18_per_ohm_m_s": {"a": {"300 K": [0.0084, 0.083, 0.75, 3.7], "600 K": [0.0041, 0.041, 0.39, 2.8], "900 K": [0.003, 0.03, 0.3, 2.6]}, "b": {"300 K": [0.031, 0.3, 2.8, 16], "600 K": [0.015, 0.15, 1.5, 10], "900 K": [0.0094, 0.094, 0.91, 7.3]}, "c": {"300 K": [0.014, 0.14, 1.3, 6.8], "600 K": [0.0069, 0.069, 0.65, 4.6], "900 K": [0.0042, 0.042, 0.41, 3.3]}}, "fermi_level_below_the_valence_band_top_eV": {"300 K": [-0.1, -0.04, 0.03, 0.12], "600 K": [-0.3, -0.18, -0.05, 0.08], "900 K": [-0.52, -0.34, -0.16, 0.03]}, "conductivity_mass_in_electron_masses": {"300 K": [1.6, 1.6, 1.8, 3.2], "600 K": [3.2, 3.2, 3.4, 4.8], "900 K": [5.1, 5.1, 5.2, 6.4]}, "seebeck_mass_in_electron_masses": {"300 K": [1.7, 1.7, 1.9, 2.8], "600 K": [2.4, 2.4, 2.4, 2.6], "900 K": [2.6, 2.6, 2.6, 2.6]}, "highest_power_factor_over_relaxation_time_1e10_W_per_m_K2_s": {"300 K": 6.9, "600 K": 11, "900 K": 14}, "doping_at_that_power_factor_per_cm3": {"300 K": 4e+20, "600 K": 5e+20, "900 K": 9e+20}, "seebeck_coefficient_at_that_power_factor_microvolt_per_K": {"300 K": 114, "600 K": 178, "900 K": 184}, "gap_of_these_bands_eV": 2.15}, "structure": {"cell": {"a": 7.229, "b": 17.473, "c": 5.935}, "sites": [["Ca", "8f", 0.2469, 0.2147, 0], ["Bi", "4c", 0.2723, 0, 0.0707], ["Bi", "4d", 0, 0.1118, 0.5495], ["Bi", "4e", 0.5, 0.1136, 0.558], ["O", "2a", 0, 0, 0.168], ["O", "4d", 0, 0.217, 0.7156], ["O", "4e", 0.5, 0.2203, 0.706], ["O", "8f", 0.2433, 0.1536, 0.3559], ["O", "8f", 0.267, 0.0895, 0.8401]], "relaxed_in": "r²SCAN", "starting_structure": "a calculated one from the Materials Project"}, "ground_state": {"method": "r²SCAN", "program": "dft", "energy_above_hull_meV_per_atom": 4, "magnetic_order": "none"}, "notes_on_the_results": {"notes": ["The bands have a gap of 2.15 eV, against a gap of 2.27 eV without spin–orbit coupling.", "Within 0.3 eV of their top, the valence bands have maxima at Γ (one valley), at the zone-boundary point k = (0.5, 1, 0) (one valley, 0.12 eV lower), at a point near k = (0.5, 0.11, 0.36) (2 valleys, in one spin–orbit branch, 0.22 eV lower) and at a point near k = (0.05, 0.01, 0.01) (2 valleys, in one spin–orbit branch, 0.27 eV lower). Here k is in the reciprocal axes of the conventional cell. Valleys with a barrier of under 15 meV between them count as one. Where the coupling parts the spins, a valley that is named for a point may lie beside it.", "The remaining notes are on the crystal's structure and ground state.", "The crystal's relaxation began in space group Pm with 23 atoms in the primitive cell, and ended within 0.03 Å of the higher symmetry of space group Amm2.", "Without spin–orbit coupling, a wide gap in r²SCAN of an oxide of Bi is typically within about 10% of the measured edge of absorption."]}, "run_times": {"this_property": ["r²SCAN+SOC single point with band energies, 6 runs (23 atoms, 24 k-points): from 68 s (bands at 39 k-points) to 3.4 min (bands at 127 k-points) on 16 vCPUs (AMD EPYC), summing to 17 min.", "BoltzTraP2, band interpolation and Boltzmann transport (23 atoms, 20 bands, 647 irreducible k-points): 36 s on 4 vCPUs (AMD EPYC).", "BoltzTraP2, band interpolation and search for valleys (23 atoms, 20 bands, 647 irreducible k-points): 25 s on 4 vCPUs (AMD EPYC).", "Together these used 4.5 vCPU-hours."]}}